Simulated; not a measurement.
{"title": "The residual resistivity of ZrSi2 (C49) with Zr on sites of Si, 5.9 for each 100 of all its sites, which is 9% of its Si sites", "composition, at.%": {"Zr": 39.2, "Si": 60.8}, "the perfect crystal": "ZrSi2 (C49), Cmcm (63)", "series": ["The residual resistivity of ZrSi2 (C49) with Zr on sites of Si", "The residual resistivity of ZrSi2 (C49) with defects, about 6 for each 100 of all the crystal's sites", "The residual resistivity of silicides with the other element on sites of Si, about 6 for each 100 of all the crystal's sites"], "method": "The Kubo–Greenwood formula, summed by our own script on the levels and velocities of plane-wave PAW DFT in VASP 6.6.1, in r²SCAN, PBEsol and LDA, all on structures that PBEsol relaxed at 400 eV on 2×2×2 k-points. Each method has one self-consistent run on each cell, on 8 other inequivalent k-points, at 400 eV, with a Gaussian smearing of 0.1 eV and the PBE PAW datasets Si and Zr_sv. The runs have no spin, and no moments were tried. A periodic cell conducts perfectly by itself, so each one's conductivity, as a mean over directions, was summed with an added scattering rate η of 0.1 to 0.5 eV (a Lorentzian's half width), and fitted to 1/(ρ + aη) + cη. The result is the cells' mean ρ, and the extrapolation is our own. The atoms are at rest, so it leaves out phonons, as well as grain boundaries, surfaces, spin–orbit coupling and localisation beyond the cell.", "structures found by": "Three supercells of different shapes each had 68 Zr and 136 Si sites. In each, 12 random Si atoms were replaced by Zr. Each cell was shaken and relaxed on the learned potential PET-MAD, and PBEsol then relaxed its atoms and its cell. The disorder is frozen in, and wasn't annealed. We didn't calculate whether the crystal would hold so much, or would hold it in this form, so a real film may instead have other defects, clusters or a second phase.", "our tests": "We compared about 680 of our results with about 3 defects for each 100 sites, in PBEsol, with the dilute limit by another method and program, which they needn't match exactly. In hosts with ample carriers, about 530 defects with no spin gave a median of 0.99 times that limit, with four fifths between 0.78 and 1.22 times, and all between 0.3 and 2.5. Another 70 weak scatterers, whose limit is under 5 µΩ·cm, gave 0.8 to 2.3 times, and 34 that were run with spin 0.2 to 1.9. In semimetals and other hosts with few carriers, 46 gave 0.1 to 3.3 times. That leaves out the cases that we call unresolved and ten whose guests lay in another place, and no larger amount was compared. The functionals share these errors, so their spread is no bound on them.", "lab check": "This method narrowly passed its lab check on crystals. r²SCAN (or PBEsol, for three with moments) was off by a factor of 1.32 on average, where our limit for passing is 1.35, against the measured residual resistivities of 21 crystals with 2 to 26% of vacancies or solutes. It gave 0.6 to 1.3 times the measured value, but 3.5 times for one nitride whose perfect crystal is unstable. It put in the right order all ten pairs that differ only in amount, and whose measured values differ by over 20%. None had interstitials or exchanged atoms, and none was of NiAl, TiN, Ru, Mo, Rh or Ir.", "doubts": ["Some of these results are doubtful; see the notes after them."], "results": {"r²SCAN": {"the residual resistivity, in µΩ·cm": 189, "the same from each cell alone, µΩ·cm": [205, 172, 190], "the same from η of 0.2 to 0.6 eV, µΩ·cm": 192, "the same for the perfect crystal, which should give zero, µΩ·cm": 5.4, "states at the Fermi level, per eV and atom": 0.3, "the perfect crystal's states there": 0.2}, "PBEsol": {"the residual resistivity, in µΩ·cm": 185, "the same from each cell alone, µΩ·cm": [199, 169, 188], "the same from η of 0.2 to 0.6 eV, µΩ·cm": 187, "the same for the perfect crystal, which should give zero, µΩ·cm": 6.1, "states at the Fermi level, per eV and atom": 0.33, "the perfect crystal's states there": 0.23}, "LDA": {"the residual resistivity, in µΩ·cm": 186, "the same from each cell alone, µΩ·cm": [199, 170, 188], "the same from η of 0.2 to 0.6 eV, µΩ·cm": 187, "the same for the perfect crystal, which should give zero, µΩ·cm": 6.2, "states at the Fermi level, per eV and atom": 0.34, "the perfect crystal's states there": 0.23}}, "the methods' range, as % of their mean": 2, "the resistivity over the number of defects for each 100 of all the sites, µΩ·cm": {"r²SCAN": 32, "PBEsol": 31, "LDA": 32}, "each element's rough share of the states at the Fermi level within the atoms' spheres, in r²SCAN, %": {"Zr": 78, "Si": 22}, "the relaxed cells, in PBEsol": {"density, g/cm³": 5.18, "the perfect crystal's density, g/cm³": 5.0, "swelling over the perfect crystal with as many sites, % by volume (unsure by 0.5 points or more)": 3.8, "the largest principal strain of any cell against the perfect crystal, at equal volumes, % (unsure by up to 2 points)": 2.8, "rms move of the atoms from their sites, Å": 0.31, "shortest and typical distance from an atom of the first element to the nearest of the second, Å": {"Zr–Zr": [2.74, 2.97], "Zr–Si": [2.49, 2.67], "Si–Si": [2.33, 2.46]}}, "the first cell": {"vectors, Å": [[0.098, -14.441, 0.018], [3.707, -0.006, -15.142], [14.849, -0.101, 3.79]], "atoms, Å": [["Si", 5.69, -13.61, -12.21], ["Si", 5.64, -0.71, -14.13], ["Si", 5.56, -10.87, -14.28], ["Si", 5.64, -3.62, -12.29], ["Si", 3.93, -6.52, -4.66], ["Si", 3.84, -8.01, -6.54], ["Si", 3.78, -3.48, -6.89], ["Si", 3.73, -10.84, -4.71], ["Si", 3.79, -6.5, -0.9], ["Si", 3.9, -8.12, -2.8], ["Si", 3.69, -3.41, -2.62], ["Si", 3.75, -10.87, -0.88], ["Si", 7.51, -6.45, -12.32], ["Si", 3.82, -7.99, 0.95], ["Si", 7.49, -3.55, -14.13], ["Si", 7.51, -10.85, -12.29], ["Si", 5.68, -13.63, -8.51], ["Si", 5.61, -0.73, -10.41], ["Si", 5.75, -10.76, -10.4], ["Si", 5.62, -3.63, -8.62], ["Si", 5.66, -13.54, -4.7], ["Si", 5.55, -0.79, -6.65], ["Si", 5.69, -10.86, -6.61], ["Si", 5.65, -13.49, -0.98], ["Si", 5.52, -0.79, -2.93], ["Si", 5.59, -3.52, -0.99], ["Si", 9.38, -13.58, -12.22], ["Si", 5.59, -0.64, 0.99], ["Si", 5.65, -10.87, 0.97], ["Si", 9.26, -3.57, -12.16], ["Si", 7.48, -6.5, -8.62], ["Si", 7.47, -8.05, -10.44], ["Si", 7.42, -3.61, -10.4], ["Si", 7.57, -10.84, -8.47], ["Si", 7.39, -6.43, -4.73], ["Si", 7.58, -8.02, -6.6], ["Si", 7.33, -3.63, -6.65], ["Si", 7.63, -10.85, -4.8], ["Si", 7.53, -6.62, -0.84], ["Si", 7.45, -8.11, -2.83], ["Si", 7.29, -3.53, -3.04], ["Si", 7.6, -10.89, -0.83], ["Si", 11.19, -6.56, -12.37], ["Si", 7.54, -8.2, 0.97], ["Si", 6.85, -2.97, 0.99], ["Si", 11.23, -10.88, -12.3], ["Si", 9.43, -13.58, -8.46], ["Si", 9.24, -0.7, -10.3], ["Si", 9.42, -10.84, -10.39], ["Si", 9.24, -3.62, -8.53], ["Si", 9.43, -13.7, -4.77], ["Si", 9.26, -0.78, -6.67], ["Si", 9.45, -10.83, -6.59], ["Si", 9.12, -3.7, -4.82], ["Si", 9.36, -13.72, -0.88], ["Si", 9.23, -0.79, -2.9], ["Si", 9.36, -10.84, -2.84], ["Si", 13.06, -13.86, -12.39], ["Si", 9.06, -1.65, 1.04], ["Si", 9.44, -10.91, 0.9], ["Si", 11.16, -6.52, -8.55], ["Si", 11.15, -8.07, -10.49], ["Si", 11.11, -3.56, -10.21], ["Si", 11.29, -10.83, -8.49], ["Si", 11.25, -7.85, -6.51], ["Si", 11.15, -3.73, -6.74], ["Si", 11.23, -10.87, -4.63], ["Si", 11.22, -6.34, -0.94], ["Si", 11.2, -7.74, -2.84], ["Si", 10.81, -3.68, -2.63], ["Si", 11.23, -10.93, -0.98], ["Si", 11.24, -6.45, 2.82], ["Si", 11.29, -8.06, 0.88], ["Si", 10.85, -3.67, 0.96], ["Si", 11.32, -10.91, 2.72], ["Si", 13.23, -13.82, -8.48], ["Si", 12.99, -0.89, -10.36], ["Si", 13.12, -10.81, -10.71], ["Si", 12.97, -3.72, -8.49], ["Si", 13.05, -14.1, -4.54], ["Si", 13.04, -0.89, -6.61], ["Si", 12.99, -10.67, -6.31], ["Si", 13.16, -3.7, -4.83], ["Si", 13.05, -14.19, -0.98], ["Si", 13.06, -10.92, -2.79], ["Si", 12.92, -3.72, -0.86], ["Si", 13.18, -14.07, 2.73], ["Si", 13.04, -10.86, 0.67], ["Si", 13.07, -3.65, 2.95], ["Si", 14.9, -7.86, -10.41], ["Si", 14.76, -3.79, -10.6], ["Si", 14.96, -6.66, -4.71], ["Si", 14.98, -3.77, -6.56], ["Si", 14.92, -10.86, -4.56], ["Si", 15.02, -6.44, -0.84], ["Si", 14.95, -7.94, -2.68], ["Si", 15.13, -3.64, -2.86], ["Si", 14.94, -10.93, -0.97], ["Si", 15.03, -6.54, 2.77], ["Si", 14.95, -8.14, 0.95], ["Si", 15.09, -3.65, 1.0], ["Si", 16.59, -13.52, -8.45], ["Si", 16.72, -0.86, -10.32], ["Si", 16.53, -11.02, -10.09], ["Si", 16.9, -3.78, -8.54], ["Si", 16.86, -13.73, -4.69], ["Si", 16.75, -0.77, -6.71], ["Si", 16.59, -10.85, -6.67], ["Si", 16.82, -3.74, -4.77], ["Si", 2.02, -13.64, -4.79], ["Si", 1.94, -0.76, -6.71], ["Si", 1.94, -10.87, -6.53], ["Si", 2.06, -3.61, -4.72], ["Si", 1.81, -13.46, -0.88], ["Si", 1.92, -0.67, -2.73], ["Si", 1.78, -10.86, -2.79], ["Si", 1.96, -3.6, -0.88], ["Si", 3.78, -6.71, -12.27], ["Si", 3.82, -8.06, -14.33], ["Si", 3.82, -3.6, -14.16], ["Si", 3.79, -10.78, -12.41], ["Si", 3.82, -6.72, -8.57], ["Si", 3.78, -3.65, -10.44], ["Si", 3.8, -10.79, -8.37], ["Zr", 5.65, -5.73, -14.17], ["Zr", 5.73, -8.73, -12.47], ["Zr", 3.84, -12.92, -6.64], ["Zr", 3.69, -1.36, -4.76], ["Zr", 3.71, -12.94, -2.8], ["Zr", 3.75, -1.39, -0.85], ["Zr", 7.5, -12.93, -14.13], ["Zr", 7.46, -1.46, -12.24], ["Zr", 5.62, -5.78, -10.46], ["Zr", 5.78, -8.75, -8.37], ["Zr", 5.66, -5.84, -6.81], ["Zr", 5.69, -8.73, -4.81], ["Zr", 5.05, -4.03, -4.72], ["Zr", 5.71, -5.79, -2.59], ["Zr", 5.65, -8.72, -0.8], ["Zr", 5.74, -10.83, -2.82], ["Zr", 5.7, -5.63, 0.97], ["Zr", 9.33, -8.77, -12.31], ["Zr", 7.53, -12.9, -10.36], ["Zr", 7.41, -1.48, -8.53], ["Zr", 7.55, -12.95, -6.63], ["Zr", 7.39, -1.5, -4.82], ["Zr", 7.64, -13.0, -2.88], ["Zr", 7.28, -1.26, -1.06], ["Zr", 7.51, -12.94, 0.98], ["Zr", 10.99, -1.33, -12.09], ["Zr", 9.33, -5.73, -10.44], ["Zr", 9.39, -8.75, -8.5], ["Zr", 9.21, -5.77, -6.8], ["Zr", 9.42, -8.7, -4.7], ["Zr", 9.15, -5.85, -2.77], ["Zr", 9.43, -8.78, -0.97], ["Zr", 8.51, -3.98, -0.71], ["Zr", 9.44, -6.14, 0.96], ["Zr", 13.14, -8.77, -12.38], ["Zr", 12.29, -4.0, -12.53], ["Zr", 11.33, -12.94, -10.34], ["Zr", 11.14, -1.51, -8.45], ["Zr", 11.34, -12.96, -6.59], ["Zr", 11.0, -1.66, -4.87], ["Zr", 11.13, -5.6, -4.68], ["Zr", 11.23, -13.06, -2.82], ["Zr", 10.77, -1.59, -0.91], ["Zr", 11.31, -13.06, 0.93], ["Zr", 14.73, -1.63, -12.19], ["Zr", 12.91, -5.85, -10.47], ["Zr", 12.94, -8.62, -8.72], ["Zr", 13.09, -5.81, -6.61], ["Zr", 13.01, -8.68, -4.45], ["Zr", 13.23, -5.67, -2.68], ["Zr", 13.08, -8.73, -0.98], ["Zr", 12.99, -1.85, -2.77], ["Zr", 13.12, -5.73, 0.97], ["Zr", 13.02, -8.7, 2.75], ["Zr", 13.02, -1.76, 0.91], ["Zr", 14.98, -13.15, -10.66], ["Zr", 14.89, -1.71, -8.51], ["Zr", 14.99, -5.71, -8.57], ["Zr", 14.28, -11.3, -8.47], ["Zr", 14.92, -13.09, -6.34], ["Zr", 15.04, -1.61, -4.87], ["Zr", 14.93, -8.65, -6.62], ["Zr", 14.92, -13.1, -2.8], ["Zr", 15.2, -1.59, -0.94], ["Zr", 14.92, -13.18, 0.74], ["Zr", 15.04, -1.58, 3.02], ["Zr", 14.25, -11.37, 2.9], ["Zr", 16.98, -5.83, -10.59], ["Zr", 16.73, -8.77, -8.81], ["Zr", 16.9, -5.92, -6.49], ["Zr", 16.76, -8.8, -4.36], ["Zr", 2.04, -5.69, -6.59], ["Zr", 1.96, -8.7, -4.68], ["Zr", 2.05, -5.67, -2.82], ["Zr", 1.96, -8.75, -0.97], ["Zr", 3.79, -13.07, -13.97], ["Zr", 3.78, -1.51, -12.27], ["Zr", 3.79, -12.8, -10.39], ["Zr", 3.76, -1.44, -8.64], ["Zr", 3.72, -8.83, -10.39]]}, "notes_on_the_results": {"doubts": ["In the relaxation up to 10% of a cell's atoms on sites moved by over 0.6 Å, so the lattice has partly rebuilt itself, and the name says only how it began."]}, "run_times": ["relaxations with the learned potential PET-MAD, and not DFT, 4 runs (204 atoms): 17 to 108 s each on 4 vCPUs (AMD EPYC, Intel Xeon).", "PBEsol relaxation, in VASP, 4 runs (204 atoms): 2,466 to 5,796 s each on 32 vCPUs (AMD EPYC, Intel Xeon).", "r²SCAN single point with optical matrix elements, in VASP, 6 runs (204 atoms): 1,566 to 5,722 s each on 32 vCPUs (AMD EPYC, Intel Xeon).", "PBEsol single point with optical matrix elements, in VASP, 6 runs (204 atoms): 1,010 to 3,221 s each on 32 vCPUs (AMD EPYC, Intel Xeon).", "LDA single point with optical matrix elements, in VASP, 6 runs (204 atoms): 1,492 to 2,844 s each on 32 vCPUs (AMD EPYC, Intel Xeon)."]}